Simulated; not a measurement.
{"step": "SiCl2I2* → SiCl2I* + I*", "face": "NiSi₂(111)", "about": "Part of a network of reactions for the thermal atomic layer deposition of NiSi2 on itself. The slab was cut from the crystal at rev-vdW-DF2's lattice (a = 5.437 Å), and is 10.9 Å thick, with its lowest 50% of atoms held and Si outermost. In rev-vdW-DF2 it had the lowest surface energy of 18 endings of 9 low-index faces that aren't polar, each in its smallest cell, at chemical potentials midway between those of the film's equilibria with its two neighbouring solids. In rev-vdW-DF2's tests of this slab with Cl, CO and an adatom, a finer k-mesh than the energies' moved an energy of adsorption by up to 0.02 eV (2.5%), a wider cell (where the site was the same) by 0.009 eV (1.1%), and more held layers by 0.01 eV (1.2%), where the percentages are of those energies' mean size.", "method": "Plane-wave PAW DFT in our DFT code. rev-vdW-DF2 made the structures and vibrations, from starts that learned potentials proposed, and r²SCAN+rVV10, optB88-vdW and RPBE are single points on those structures. optB88-vdW is close kin to rev-vdW-DF2, so their agreement shows little, and RPBE has no dispersion, so it binds large fragments too weakly. A star marks what is adsorbed. Each fragment is alone in its cell on a clean face, where a film that grows is crowded and rough. Energies are electronic, with no zero-point energy unless they say so. The slab is Ni36Si72, with its lowest 54 atoms held, in a cell of 1.15 nm² by 30 Å, with a dipole correction. Its k-mesh is 2×2 shifted for structures and 3×3 shifted for energies, which are extrapolated from a Gaussian smearing of 0.2 eV. Each energy had a search for lower electronic states. rev-vdW-DF2's also tested for a magnet, and the other methods have spin only where it found one. Wavenumbers are with the slab held still, so by the reduced mass the stretch of a bond to one of its atoms is too low, by up to about half where that atom is much the lighter. Reactants and products are each at their lowest found, and apart, from runs that aren't among those timed here. For a metal complex that any cycle doses, a whole silane, H2, O2, O3 and N2O, that is only among the forms in which it lands from the gas. Free molecules and solids were relaxed in rev-vdW-DF2 too, in cells and meshes of their own, and each method has one cutoff for them and the slab. Atoms count as bonded within 1.22 times the sum of their covalent radii plus 0.1 Å, and hollows of different stacking aren't told apart.", "search": "The learned potential PET-MAD began 18 scans and 40 guesses with the bonds half made, and refined the lowest, which it also tried at 24 other places. Another learned potential climbed from 32 copies of the lowest tops. DFT tried 2 of the lowest paths, and a lower one may exist. Moves between sites and conformers are taken to be faster than the step. One calculator jumped between all these structures, which is the likely cause of any warning on its trajectory's energy.", "known_errors": ["Against 15 barriers of small molecules on Ru, Rh, Ir and NiAl, derived from measurements (three are those of functionals that match molecular beams, one of them RPBE), the mean absolute error was 0.41 eV (46% of the mean size) in rev-vdW-DF2, 0.50 (55%) in r²SCAN+rVV10, 0.35 (39%) in optB88-vdW and 0.16 (18%) in RPBE. On average rev-vdW-DF2 put the 7 from the gas 0.56 eV (77%) too low, the 5 splittings on the surface 0.29 eV (31%) too low and the 3 recombinations 0.28 eV (22%) too high. In rev-vdW-DF2, 29 differences between them of over 0.2 eV (0.87 on average) were 58% off, and 86% had the right sign. So rev-vdW-DF2 missed our pass mark (0.2 eV and 25%, with differences under 50% off and 85% right in sign). RPBE met it. Trends between faces are barely tested. No measured case had a halogen, a precursor or a large ligand, or was on Mo or a silicide.", "A random 162 steps were searched again on PET-MAD alone, about three times as hard and from another seed. In rev-vdW-DF2 its top was over 0.1 eV lower (about 14% of a typical barrier) in 24, and that much higher in 11. Only 10 of the lower ones were converged saddles that lead to the products, and those were at most 0.5 eV lower.", "As a test of the program alone, VASP made r²SCAN+rVV10 single points on the same structures for 1099 steps of smaller fragments without spin. Its barriers differed from our DFT code's by a mean 0.004 eV (0.6% of their mean size), and by at most 0.03."], "outcome": "The top is a saddle that was converged on DFT's forces, with a negative curvature along its mode. DFT relaxations from its two sides gave the structures before and after it. Those could stop at 0.05 eV/Å, so either may be a shelf and no true minimum.", "top_above_the_reactants_eV": {"rev-vdW-DF2": 0.35, "r²SCAN+rVV10": 0.47, "optB88-vdW": 0.37, "RPBE": 0.59, "range": "0.24 eV, 54% of their mean size (0.12 eV without RPBE)"}, "top_above_the_free_molecule_eV": {"rev-vdW-DF2": -0.25, "r²SCAN+rVV10": -0.14, "optB88-vdW": -0.36, "RPBE": 0.9, "range": "1.26 eV, 305% of their mean size (0.22 eV without RPBE)", "signs": "differ, but only by RPBE's"}, "reaction_energy_eV": {"rev-vdW-DF2": -1.24, "r²SCAN+rVV10": -1.37, "optB88-vdW": -1.25, "RPBE": -1.07, "range": "0.30 eV, 24% of their mean size (0.13 eV without RPBE)", "signs": "agree"}, "rates": {"about": "By transition-state theory, at kT/h over the highest in free energy of the top and the two sides, with no tunnelling, diffusion or count of equivalent paths. Where two fragments meet, a constant is per site, and is to be multiplied by both coverages. The adsorbate's atoms vibrate harmonically on a rigid slab, with imaginary modes and those under 50 cm⁻¹ raised to that, which understates the entropy of what is loosely bound.", "°C": [200, 300, 400], "forward": {"rev-vdW-DF2_zero_point_change_to_the_top_eV": -0.02, "rev-vdW-DF2_prefactor_over_the_top_at_300_°C_per_s": "3.2e+12", "log10_rate_constant_per_s": {"rev-vdW-DF2": [8.9, 9.6, 10.0], "r²SCAN+rVV10": [7.7, 8.5, 9.2], "optB88-vdW": [8.8, 9.4, 9.9], "RPBE": [6.3, 7.4, 8.2], "range": [2.6, 2.2, 1.8], "range_without_RPBE": [1.2, 1.1, 0.8]}}, "backward": {"rev-vdW-DF2_zero_point_change_to_the_top_eV": -0.01, "rev-vdW-DF2_prefactor_over_the_top_at_300_°C_per_s": "2.9e+12", "log10_rate_constant_per_s": {"rev-vdW-DF2": [-4.4, -1.4, 0.6], "r²SCAN+rVV10": [-7.0, -3.6, -1.2], "optB88-vdW": [-4.6, -1.6, 0.5], "RPBE": [-5.1, -2.0, 0.1], "range": [2.6, 2.2, 1.8], "range_without_RPBE": [2.6, 2.2, 1.8]}}, "from_the_gas": {"about": "Of an ideal gas that is trapped at every collision, and then either leaves or takes this step, on 15 sites a nm².", "collisions_per_site_and_s_at_10_Pa": [4300.0, 3900.0, 3600.0], "log10_chance_per_collision": {"rev-vdW-DF2": [-2.6, -2.9, -3.1], "r²SCAN+rVV10": [-3.8, -3.9, -3.9], "optB88-vdW": [-1.4, -1.9, -2.2], "RPBE": [-14.9, -13.0, -11.6], "range": [13.5, 11.1, 9.4], "range_without_RPBE": [2.4, 2.0, 1.7]}}}, "in_rev-vdW-DF2": {"apart": {"SiCl2I2*": "no bond to the slab", "SiCl2I*": "Si to 1 Si", "I*": "I to 1 Si"}, "along_the_path": {"before": {"eV_against_the_top_on_the_structures_mesh": -0.37, "parting_Si2–I5_Å": 2.45, "bonded": "no bond to the slab"}, "top": {"eV_against_the_top_on_the_structures_mesh": 0.0, "parting_Si2–I5_Å": 2.52, "bonded": "no bond to the slab"}, "after": {"eV_against_the_top_on_the_structures_mesh": -1.48, "parting_Si2–I5_Å": 4.53, "bonded": "Si to 1 Si; I to 1 Si"}}, "at_the_top": {"bonds_to_the_slab_Å": "none, and the nearest contact is 3.00 Å", "own_bonds_Å": {"Cl1–Si2": 2.1, "Si2–Cl3": 2.09, "Si2–I4": 2.52, "Si2–I5": 2.52}, "bader_charge_e": -0.17, "bader_charges_e": {"Cl1": -0.72, "Si2": 1.96, "Cl3": -0.72, "I4": -0.34, "I5": -0.35}, "work_function_eV": {"clean": 4.74, "with_it": 5.2}, "largest_move_of_a_slab_atom_Å": 0.17, "wavenumbers_cm-1": "94i 20 23 26 43 48 62 85 108 140 150 228 354 450 483", "structure_Å": "Cl1 0.00 0.00 5.26; Si2 0.09 0.05 3.17; Cl3 -1.69 -0.97 2.75; I4 0.12 2.55 2.90; I5 2.26 -1.19 2.89"}}, "notes": ["SiCl2I2* is taken as it lands from the gas, with no full bond from its Si to the slab. A form with one may be much lower, and may be the one in which it lands on another face.", "In RPBE the reactant lies above the free molecule at this structure, so that method's rates here mean little."], "run_times": ["a search for a fragment's poses with the learned potential PET-MAD (113 atoms): 1,098 s on 16 vCPUs (Intel Xeon).", "a search for a step's saddles with the learned potential PET-MAD (113 atoms): 935 s on 16 vCPUs (AMD EPYC).", "rev-vdW-DF2 search for a saddle and its ends in our DFT code, with the learned potential PET-MAD choosing the steps (113 atoms): 652 s on 16 vCPUs (AMD EPYC).", "rev-vdW-DF2 relaxation of a slab in our DFT code (108 atoms): 33 s on 16 vCPUs (AMD EPYC).", "rev-vdW-DF2 single point on a slab in our DFT code, with a search for lower electronic states, 3 runs (108 to 113 atoms): 26 to 335 s each on 16 vCPUs (AMD EPYC).", "r²SCAN+rVV10 single point on a slab in our DFT code, with a search for lower electronic states, 2 runs (108 to 113 atoms): 154 to 265 s each on 16 vCPUs (AMD EPYC).", "optB88-vdW single point on a slab in our DFT code, with a search for lower electronic states, 2 runs (108 to 113 atoms): 47 to 89 s each on 16 vCPUs (AMD EPYC).", "RPBE single point on a slab in our DFT code, with a search for lower electronic states, 2 runs (108 to 113 atoms): 34 to 68 s each on 16 vCPUs (AMD EPYC).", "searches for saddles and their ends with a learned potential, and not DFT (113 atoms): 6 s on one shared H100.", "rev-vdW-DF2 force constants of an adsorbate by finite differences in our DFT code (113 atoms): 449 s on 16 vCPUs (AMD EPYC)."]}